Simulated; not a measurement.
{"formula": "Zr2RhAu3", "space_group": "P4mm", "property": "optical response and colour of a metal", "method": {"name": "r²SCAN", "program": "dft", "known_error": "In our tests on 21 metals, its reflectance near 633 nm missed the measured one by 4 percentage points in the median, but by 19 to 28 in copper, TiN and AuAl₂, and in an earlier test by 38 in VN."}, "notes": ["The spectrum is that of independent particles, without local fields or spin–orbit coupling. The free electrons' damping isn't calculated, but taken as 0.1 eV. The transitions between bands are smeared by 0.1 eV, and their lifetimes, which would smooth peaks and dips, are left out.", "A reflectance is a flat surface's at normal incidence, and the colour is that of its mirror reflection in daylight. They and ε are means over polarisations. The film is free-standing and has that mean ε, and the sunlight is AM1.5G. The sphere is far smaller than the wavelength, and a value for a range is a mean over photon energy.", "r²SCAN puts the filled d bands of Au too high, so any transitions from them begin too low, in a true metal by some tenths of an eV.", "The lowest plasmon is taken as the first energy at which ε₁ rises through zero with an ε₂ under 2, or under 5 if that zero is sharp. The strongest peak of energy loss can lie far higher. Over 8 eV ε₁ often grazes zero, so the plasmon can be many eV wide, and another zero could have counted. Its energy hasn't been tested against measurement."], "values": {"unscreened_plasma_energy_of_free_electrons_eV": 3.27, "least_unscreened_plasma_energy_over_polarisations_eV": 2.28, "polarisation_of_plasmon_and_onset": "across c", "lowest_plasmon_eV": 12.11, "interband_onset_eV": null, "reflectance_percent": {"450 nm": 53, "550 nm": 47, "633 nm": 48, "650 nm": 48}, "permittivity_at_633_nm": {"ε1": 15, "ε2": 19}, "interband_ε2": {"0.5 eV": 32, "0.75 eV": 20, "1 eV": 18, "1.25 eV": 12, "1.5 eV": 12, "2 eV": 18, "3 eV": 20, "5 eV": 11}, "colour_CIELAB": {"L*": 75, "a*": 1, "b*": -4, "C*": 4}, "sunlight_absorbed_by_an_opaque_piece_percent": 51, "daylight_through_a_10_nm_film_percent": 21, "width_of_hyperbolic_range_eV": 0.0, "absorption_of_a_small_sphere_in_water_um2_per_um3": {"400 to 700 nm": 8.7, "700 to 1350 nm": 4.8}, "mean_interband_ε2_from_800_to_2500_nm": 17}, "structure": {"cell": {"a": 3.535, "c": 8.709}, "sites": [["Zr", "1a", 0, 0, 0], ["Zr", "1b", 0.5, 0.5, 0.4815], ["Rh", "1a", 0, 0, 0.3306], ["Au", "1a", 0, 0, 0.658], ["Au", "1b", 0.5, 0.5, 0.1597], ["Au", "1b", 0.5, 0.5, 0.8283]], "relaxed_in": "r²SCAN", "starting_structure": "a calculated one from the Open Quantum Materials Database"}, "ground_state": {"method": "r²SCAN", "program": "dft", "energy_above_hull_meV_per_atom": 0, "magnetic_order": "none"}, "notes_on_the_results": {"notes": ["The free electrons' plasma energy is 3.27 eV (3.7 across c and 2.3 along c). The plasmon is given for light polarised across c, where the crystal conducts best. That polarisation's ε₁ first rises through zero at 0.83 eV, but with an ε₂ of 17 that is too damped to count as a plasmon. The lowest zero that is sharp, or has little loss, is the plasmon at 12.11 eV.", "Up to 8 eV, the mean ε₂ of the transitions between bands has a local peak of 26 at 2.6 eV. For light polarised across c, the ε₂ of the transitions between bands is already over 1 at 0.3 eV, the lowest energy that is looked at, so no onset is given. A clear window, in which it stays under 1 just above the plasmon, is looked for only where the plasmon lies under 5 eV.", "Between 0.5 and 5 eV, a small sphere of it in water absorbs with its most prominent peak at 1.20 eV, where its cross-section for each volume is 5.9 μm² per μm³ and ε is 5.5 + 14i for the polarisation that absorbs most. By 5 eV that cross-section has risen further, to 45. The sphere's plasmon needs ε₁ near −3.5 and a small ε₂.", "From 2.82 eV to 3.38 eV, ε₁ is negative for one polarisation and positive for another, and that is the widest of several such stretches. But to count as hyperbolic it has to be larger in size than ε₂ in both, and no such range is 0.05 eV wide. Within that stretch it comes nearest at 3.12 eV, where ε is 5.4 + 19i across c and −4.4 + 19i along c."]}, "run_times": {"this_property": ["r²SCAN single point with independent-particle optics (6 atoms, 576 k-points, 98 bands, k·p interpolation between the k-points): 58 s on 4 vCPUs (AMD EPYC)."]}}